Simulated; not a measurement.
{"reaction": "AlH2(NEt2) → AlH2 + NEt2", "what": "Loss of NEt2 from (diethylamido)dihydridoaluminium as a radical, in the gas", "ligands": {"NEt2": "diethylamido"}, "about": "Each species is calculated as one uncharged molecule in vacuum, in its lowest form found, whatever its form in a real solid, liquid or vapour. Molecules are chosen to fill series, and some have never been made.", "series": ["Loss of NEt2 from MH2(NEt2) as a radical, in the gas", "Loss of X from AlH2X as a radical, in the gas", "Loss of NEt2 from Al(NEt2)Z2 as a radical, in the gas"], "method": {"program": "The DFT code, in Gaussian basis sets, with all electrons and scalar relativity (X2C).", "structures": "Shapes, conformers and spins were searched with the learned potential OrbMol-v2. The lowest few of each spin were then relaxed in PBE0-D3(BJ), which also gave the harmonic vibrations. That used x2c-TZVPPall on C and H, and the energies' basis on other atoms.", "energies": "Single points on those structures, each with a search for lower electronic states, in x2c-TZVPPall (quadruple zeta from K on) with added diffuse functions, and with no counterpoise correction. Open shells are unrestricted, and so is a singlet where that lowers it. Each species has the spin that is lowest in ωB97M-V, which is the main method. ωB97M(2) is a double hybrid.", "CCSD(T)": "On restricted Hartree–Fock orbitals, in x2c-TZVPPall, plus MP2's change on going to x2c-QZVPPall with added diffuse functions. Hf to Hg instead have cc-pwCVTZ-PP and cc-pwCVQZ-PP, with core potentials. The valence is correlated, with any shells just under it, and the rest is frozen. It isn't extrapolated to a complete basis.", "thermal_terms": "An ideal gas at 1 bar, of rigid rotors with PBE0-D3(BJ)'s unscaled harmonic vibrations. The entropy of modes under about 100 cm⁻¹ is damped by Grimme's formula. Only one conformer counts, so entropies and free energies of floppy molecules are rough. All the methods share these terms, and the spin–orbit shift.", "charges_and_bond_orders": "Intrinsic charges and spin populations come from the DFT code's own form of intrinsic atomic orbitals, and bond orders are Wiberg–Mayer indices in similar orbitals.", "spin_orbit_coupling": "Only degenerate radicals' first-order lowering is counted, from their PBE0 orbitals, or for a free atom from the DFT code's built-in PBE atom."}, "check_against_measurements": "This reaction counts as unchecked, as the check had too few cases like it. On 36 measured main-group bond enthalpies (nearly all to H, halogens or alkyls, and none of them to Ga or In), ωB97M-V is off by a mean of 10 kJ/mol (3.1%), and passes the marks that were set beforehand.", "check_of_the_search": "Of 139 random reactions that were searched again, with 2.5 times the effort and other random starts, 0 of 263 species and 2 of 32 saddles came out over 4 kJ/mol lower. The largest fall in a barrier was 41 kJ/mol (13%). The reaction enthalpies moved by a mean of 0.1 kJ/mol (0.04%). That leaves out 1 whose repeat hadn't ended.", "products_less_reactants": {"enthalpy_at_298_K_kJ_per_mol": {"ωB97M-V": 397.9, "PBE0-D3(BJ)": 371.0, "r²SCAN-D4": 363.4, "ωB97M(2)": 399.5, "CCSD(T)": 397.8}, "agreement": "The 5 values agree on its sign. They span 36 kJ/mol, or 9% of ωB97M-V's.", "its_parts_kJ_per_mol": {"ωB97M-V electronic energy": 415.0, "spin–orbit shift": 0.0, "PBE0-D3(BJ) zero-point energy": -22.4, "heating to 298 K": 5.4}, "PBE0-D3(BJ)_entropy_at_298_K_J_per_mol_K": 175, "ωB97M-V_Gibbs_energy_at_1_bar_kJ_per_mol": {"298 K": 346, "500 K": 310, "700 K": 276}, "D3(BJ)_dispersion's_part_of_PBE0's_value_kJ_per_mol": 11.4}, "the_broken_bond_in_PBE0-D3(BJ)": {"ligand": "NEt2", "distances_Å": {"Al–N": 1.772}, "bond_order": 0.99, "relaxed_force_constant_N_per_m": 388, "ligand's_intrinsic_charge_e": -0.34, "ligand's_Bader_charge_e": -0.78, "electronic_energy_to_part_the_unrelaxed_fragments_kJ_per_mol": 405, "their_relaxation_afterwards_kJ_per_mol": {"the rest": -2, "the ligand": -17}}, "ceilings_on_the_rate": {"method": "A rough ceiling, as no path was searched: the equilibrium constant, times the rate at which the two products would rejoin if every collision of hard spheres 5 Å across did so, and at most kT/h. A barrier to rejoining, a change of spin or the need to line up makes the real rate lower, perhaps by powers of ten. It's the forward rate alone, in the high-pressure limit, so a small molecule at a reactor's pressure can be far slower, and a surface far faster. The rates aren't checked against measurements, and an error of 10 kJ/mol changes one 8-fold at 300 °C. The methods share their entropies, whose error can be tenfold too, and isn't in the spread.", "200 °C": {"log10_of_the_rate_per_s": {"ωB97M-V": -24.9, "PBE0-D3(BJ)": -21.9, "r²SCAN-D4": -21.1, "ωB97M(2)": -25.0, "CCSD(T)": -24.8}, "spread_across_methods_in_powers_of_ten": 4.0, "in_ωB97M-V": {"set_by": "the products' parting", "ΔH_kJ_per_mol": 397, "log10_of_the_prefactor_of_exp(−ΔH/RT)_per_s": 19.0}}, "300 °C": {"log10_of_the_rate_per_s": {"ωB97M-V": -17.3, "PBE0-D3(BJ)": -14.8, "r²SCAN-D4": -14.1, "ωB97M(2)": -17.4, "CCSD(T)": -17.2}, "spread_across_methods_in_powers_of_ten": 3.3, "in_ωB97M-V": {"set_by": "the products' parting", "ΔH_kJ_per_mol": 397, "log10_of_the_prefactor_of_exp(−ΔH/RT)_per_s": 18.9}}, "400 °C": {"log10_of_the_rate_per_s": {"ωB97M-V": -11.9, "PBE0-D3(BJ)": -9.8, "r²SCAN-D4": -9.3, "ωB97M(2)": -12.0, "CCSD(T)": -11.9}, "spread_across_methods_in_powers_of_ten": 2.8, "in_ωB97M-V": {"set_by": "the products' parting", "ΔH_kJ_per_mol": 396, "log10_of_the_prefactor_of_exp(−ΔH/RT)_per_s": 18.8}}}, "species": [{"species": "AlH2(NEt2)", "name": "(diethylamido)dihydridoaluminium", "formula": "C4H12AlN", "spin": "singlet", "starts_relaxed": {"by the learned potential": 32, "by DFT, until clearly higher": 3}, "in_PBE0-D3(BJ)": {"bonds_to_the_centre": [{"ligand": "H", "count": 2, "distances_Å": {"Al–H": 1.584}, "bond_order": 0.92, "relaxed_force_constant_N_per_m": 211, "ligand's_intrinsic_charge_e": -0.23}, {"ligand": "NEt2", "count": 1, "distances_Å": {"Al–N": 1.772}, "bond_order": 0.99, "relaxed_force_constant_N_per_m": 388, "ligand's_intrinsic_charge_e": -0.34}], "angles_degrees": {"H–Al–H": [125], "H–Al–N": [117, 118]}, "centre's_charge_e": {"intrinsic": 0.8, "Bader": 2.27}, "dipole_moment_D": 1.15, "highest_filled_level_eV": -6.45, "orbital_gap_eV": 5.61, "zero_point_energy_kJ_per_mol": 401.5, "entropy_at_298_K_J_per_mol_K": 375, "strongest_harmonic_infrared_bands_[cm⁻¹,km/mol]": [[585, 171], [767, 252], [1222, 112], [1924, 348], [3125, 120]], "atoms_Å": "Al 0.000 0.000 0.000; H -0.069 -0.146 -1.575; H 1.185 0.682 0.798; C -2.683 -2.750 0.702; C -2.493 -1.293 0.313; N -1.354 -0.649 0.941; C -1.395 -0.570 2.390; C -2.559 0.238 2.942; H -1.782 -3.329 0.489; H -2.912 -2.862 1.764; H -3.513 -3.186 0.142; H -2.356 -1.230 -0.771; H -3.417 -0.741 0.529; H -1.417 -1.576 2.831; H -0.458 -0.118 2.727; H -3.521 -0.221 2.708; H -2.558 1.249 2.529; H -2.486 0.311 4.029"}}, {"species": "AlH2", "name": "aluminium dihydride", "formula": "H2Al", "spin": "doublet", "⟨S²⟩_in_ωB97M-V": 0.751, "starts_relaxed": {"by the learned potential": 8, "by DFT, until clearly higher": 3}, "in_PBE0-D3(BJ)": {"bonds_to_the_centre": [{"ligand": "H", "count": 2, "distances_Å": {"Al–H": 1.601}, "bond_order": 0.94, "relaxed_force_constant_N_per_m": 193, "ligand's_intrinsic_charge_e": -0.22}], "angles_degrees": {"H–Al–H": [118]}, "centre's_charge_e": {"intrinsic": 0.43, "Bader": 1.45}, "centre's_intrinsic_spin_population": 0.88, "dipole_moment_D": 0.42, "highest_filled_level_eV": -5.61, "orbital_gap_eV": 3.4, "zero_point_energy_kJ_per_mol": 26.5, "entropy_at_298_K_J_per_mol_K": 214, "strongest_harmonic_infrared_bands_[cm⁻¹,km/mol]": [[760, 200], [1815, 93], [1857, 324]], "atoms_Å": "Al 0.000 0.000 0.000; H -0.313 0.909 1.281; H 1.532 -0.259 -0.386"}}, {"species": "NEt2", "name": "diethylaminyl radical", "formula": "C4H10N", "smiles": "CC[N]CC", "spin": "doublet", "⟨S²⟩_in_ωB97M-V": 0.754}], "run_times": ["search over shapes, conformers and spins, with the learned potential OrbMol-v2, 3 runs (3 to 18 atoms): 13 to 68 s each on 4 vCPUs (AMD EPYC).", "PBE0-D3(BJ) relaxations and vibrations, in the DFT code (18 atoms): 124 s on 8 vCPUs (AMD EPYC).", "single points in four functionals, with PBE0's charges and bond orders, in the DFT code (18 atoms): 71 s on 8 vCPUs (AMD EPYC).", "PBE0-D3(BJ) relaxations and vibrations, in the DFT code, 2 runs (3 to 15 atoms): 16 to 48 s each on 4 vCPUs (AMD EPYC).", "single points in four functionals, with PBE0's charges and bond orders, in the DFT code, 2 runs (3 to 15 atoms): 10 to 64 s each on 4 vCPUs (AMD EPYC).", "CCSD(T) in a triple-zeta basis, and MP2 in a quadruple-zeta one, in the DFT code, 2 runs (15 to 18 atoms): 112 to 129 s each on 16 vCPUs (AMD EPYC).", "CCSD(T) in a triple-zeta basis, and MP2 in a quadruple-zeta one, in the DFT code (3 atoms): 10 s on 4 vCPUs (AMD EPYC).", "PBE0-D3(BJ) single points of the two unrelaxed fragments, in the DFT code (15 atoms): 11 s on 4 vCPUs (AMD EPYC)."]}